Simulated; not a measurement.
{"formula": "Ag5AuCl12", "space_group": "P-1", "property": "relaxed structure and formation energy", "method": {"name": "r²SCAN+rVV10", "program": "dft", "known_error": "On layered crystals in our tests, it missed measured formation enthalpies by 0.08 eV per atom and volumes by 1.9% on average. Its competing phases and elements may have used any of our builds. Put on one zero, their energies agreed within 0.13 meV per atom in nine of ten, but about one magnetic run in fifty ended in another state."}, "notes": ["A learned potential took the relaxation's first steps, and DFT finished it. No distortion of lower symmetry was looked for, except any that an order of spins or orbitals brings, so the crystal may be unstable against one.", "The values with spin–orbit coupling rest on a further run, with no atom moved and the spins started along c. All the others leave it out.", "The hull is built from a list of measured and predicted phases of these elements, in the same method. Most of those were relaxed by a learned potential and then loosely by DFT, which in a few left the potential's cell as it was.", "In our tests the cohesive energies of 22 transition metals missed by 0.4 eV per atom on average, and a compound carries its elements' errors in proportion.", "A label such as Ag1 counts that element's sites, in the structure's order.", "The formation energy is relative to fcc Ag, fcc Au and Cl₂ molecules.", "Our list of phases has no other structure of this formula, so none was compared.", "A non-collinear magnetic order, of which none was calculated, may be lower.", "Without a U, the gap in r²SCAN+rVV10 of a compound with moments on an open d shell can be several times too narrow.", "r²SCAN+rVV10 can choose the wrong magnetic order, or give one to a crystal that really has none."], "caution": "Some of these results are doubtful; see the notes after them.", "values": {"formation_energy_eV_per_atom": -0.555, "energy_above_hull_meV_per_atom": 20, "cohesive_energy_eV_per_atom": 2.52, "band_gap_eV": 0.28, "density_g_per_cm3": 4.42, "volume_Å3_per_atom": 24.23, "magnetic_order": "antiferromagnetic", "kind_of_order_is_decided_in_this_method": false, "net_moment_μB_per_formula_unit": 0.0, "formation_energy_with_spin_orbit_eV_per_atom": -0.558, "band_gap_with_spin_orbit_eV": 0.28, "dimensions_of_bonding": 2, "is_polar": false, "nearest_neighbours_Å": {"Au–Cl": 2.31, "Ag–Cl": 2.46}, "neighbours": {"Ag1 and Ag3": "6 Cl (4 at 2.46 to 2.47 and 2 at 3.02 to 3.06 Å) [AgCl₆ octahedron, uneven bonds, angles 86 to 95°]", "Ag2": "6 Cl (2 at 2.47, 2 at 2.63 and 2 at 3.06 Å) [AgCl₆ octahedron, uneven bonds, angles 76 to 97°]", "Au": "6 Cl (4 at 2.31 and 2 at 3.21 Å) [AuCl₄ square]", "Cl1, Cl4 and Cl5": "3 Ag (2 at 2.46 to 2.47 and 1 at 3.02 to 3.06 Å, the nearest two 93° apart)", "Cl2": "2 Ag at 2.47 Å (83° apart) and 1 Au at 3.21 Å", "Cl3 and Cl6": "1 Au at 2.31 Å and 2 Ag (1 at 2.63 and 1 at 3.06 Å)"}, "shortest_distances_of_other_pairs_Å": {"Ag–Ag": 3.27, "Ag–Au": 3.73}, "lowest_mixture_of_other_formulas": [{"formula": "Ag3Cl5", "space_group": "C2/m", "share_of_atoms": 0.593, "formation_energy_eV_per_atom": -0.621, "structure_is_by_analogy": true}, {"formula": "AgAuCl4", "space_group": "C2/c", "share_of_atoms": 0.333, "formation_energy_eV_per_atom": -0.574, "structure_is_from": "the Materials Project"}, {"formula": "Cl2", "space_group": "Cmce", "share_of_atoms": 0.074, "formation_energy_eV_per_atom": -0.207, "structure_is_from": "the Materials Project"}], "energy_above_that_mixture_meV_per_atom": 20}, "structure": {"cell": {"a": 6.453, "b": 6.449, "c": 11.519, "alpha": 95.17, "beta": 80.09, "gamma": 112.49}, "sites": [["Ag", "1a", 0, 0, 0], ["Ag", "2i", 0.1523, 0.3478, 0.5004], ["Ag", "2i", 0.3317, 0.6664, 1.0027], ["Au", "1f", 0.5, 0, 0.5], ["Cl", "2i", 0.0011, 0.7149, 0.128], ["Cl", "2i", 0.074, 0.6241, 0.6453], ["Cl", "2i", 0.2615, 0.0293, 0.379], ["Cl", "2i", 0.3301, 0.9529, 0.8751], ["Cl", "2i", 0.3427, 0.38, 0.1274], ["Cl", "2i", 0.4299, 0.2793, 0.6213]], "relaxed_in": "r²SCAN+rVV10", "before_relaxation": {"source": "a calculated one from the Alexandria database", "space_group": "P-1", "cell": {"a": 6.711, "b": 6.737, "c": 12.252, "alpha": 90.48, "beta": 90.7, "gamma": 107.61}, "sites": [["Ag", "1a", 0, 0, 0], ["Ag", "2i", 0.154, 0.3482, 0.5002], ["Ag", "2i", 0.333, 0.666, 0.9998], ["Au", "1f", 0.5, 0, 0.5], ["Cl", "2i", 0.0526, 0.7202, 0.1153], ["Cl", "2i", 0.1153, 0.6144, 0.6319], ["Cl", "2i", 0.2322, 0.0439, 0.3892], ["Cl", "2i", 0.2792, 0.9468, 0.8843], ["Cl", "2i", 0.3884, 0.3883, 0.1168], ["Cl", "2i", 0.4613, 0.2677, 0.6114]]}}, "notes_on_the_results": {"notes": ["Through their 6 Cl, Ag1 and Ag3 each share edges with 6 Ag. Through its 6 Cl, Ag2 shares edges with 3 Ag and 3 Au. Through its 6 Cl, Au shares edges with 6 Ag.", "The strongest bonds, judged by their lengths, form layers and chains, and the shortest contact between those is Ag–Cl at 3.06 Å. That joins two of one kind of part, and not parts of different kinds.", "The magnetic order is undecided, since the lowest states are too close to rank with confidence.", "Whether the band gap is direct is left open, since the calculated cell, of 36 atoms, is nearly 6 copies of a smaller one, whose bands it folds together.", "Spin–orbit coupling changes the gap by at most a third, and on average narrows the direct gaps by under a third of the least one, so the bands are taken not to be inverted by it. Its band edges weren't searched for again with spin–orbit coupling, so its gap with that may be too wide."]}, "run_times": {"relaxation_and_ground_state": ["The learned potential PET-MAD, first guess at the structure, which DFT may not use (18 atoms): 9 s on 4 vCPUs (AMD EPYC).", "r²SCAN+rVV10 single point, 51 runs: from 6 s (18 atoms, 48 k-points, light settings) to 2.0 min (72 atoms, 15 k-points, spin-polarised, light settings) on 16 vCPUs, summing to 37 min.", "r²SCAN+rVV10 relaxation, 8 runs (spin-polarised): from 16 s (18 atoms, 48 k-points, 2 steps) to 6.9 min (72 atoms, 36 k-points, 6 steps) on 16 vCPUs (Intel Xeon), summing to 20 min.", "r²SCAN+rVV10 single point with band energies, 3 runs (36 atoms, spin-polarised): from 17 s (16 k-points, bands at 13 k-points) to 4.2 min (72 k-points, bands at 113 k-points) on 16 vCPUs, summing to 6.7 min.", "r²SCAN+rVV10+SOC single point with band energies (36 atoms, 16 k-points, bands at 13 k-points): 59 s on 16 vCPUs (AMD EPYC).", "Together these used 17 vCPU-hours."]}}